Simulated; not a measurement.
{"formula": "Li4Ce3Ge4", "space_group": "Immm", "property": "Bader charges", "method": {"name": "r²SCAN, with Bader's analysis of the density", "program": "our DFT code", "known_error": "In our tests on over 100 crystals, our DFT code's and VASP's mean charges of an element differed by 0.01 e in the median, and by about 0.3 e at most, in perchlorates, where our DFT code's match a calculation with all the electrons."}, "notes": ["Sites are numbered by element in the order of the structure's list, and are given only where an element's atoms differ by 0.05 e or more.", "A Bader charge is not an oxidation state: in a salt it's usually smaller, and in an alloy it also counts how the atoms share the space.", "Our own script averages the atoms' charges, and gives any maximum of the density on a bond between two like atoms of a non-metal or metalloid to those atoms.", "Electrons between the atoms, as in an electride, count as an atom's unless the density has a maximum there.", "The remaining notes are on the crystal's structure and ground state.", "r²SCAN leaves the 4f electron of trivalent Ce at the Fermi level, which can make an insulator a metal. A partly filled 4f shell has several states in r²SCAN, and a calculation can end in one that is up to 0.1 eV per atom above the lowest.", "r²SCAN can give a metal moments that are too large, or that the real one lacks, and can choose the wrong order."], "caution": "The crystal's structure or ground state is in some doubt; see the notes after the results.", "values": {"mean_charges_e": {"Li": 0.83, "Ce": 1.39, "Ge": -1.88}, "charges_of_unlike_sites_e": {"Ce1": 1.45, "Ce2": 1.36, "Ge1": -1.56, "Ge2": -2.2}, "mean_basin_volumes_Å3": {"Li": 3.5, "Ce": 23.4, "Ge": 35.2}}, "structure": {"cell": {"a": 4.458, "b": 6.872, "c": 14.715}, "sites": [["Li", "8l", 0, 0.3102, 0.3291], ["Ce", "2a", 0, 0, 0], ["Ce", "4j", 0.5, 0, 0.3672], ["Ge", "4h", 0, 0.1831, 0.5], ["Ge", "4i", 0, 0, 0.213]], "relaxed_in": "r²SCAN", "starting_structure": "a measured one from the Crystallography Open Database"}, "ground_state": {"method": "r²SCAN", "program": "our DFT code", "energy_above_hull_meV_per_atom": 0, "magnetic_order": "antiferromagnetic", "kind_of_order_is_decided_in_this_method": false}, "notes_on_the_results": {"notes": ["The remaining notes are on the crystal's structure and ground state.", "The magnetic order is undecided, since the lowest states are too close to rank with confidence.", "The magnetic order is in doubt, since the runs that ranked the orders may have filled the orbitals differently.", "In its magnetic order, a distortion shifts atoms by up to 0.02 Å, which is averaged out in the structure that is given."]}, "run_times": {"this_property": ["Our DFT code, r²SCAN single point with Bader charges, with its SCF unconverged (22 atoms, 216 k-points, spin-polarised): 11 min on 16 vCPUs (AMD EPYC).", "Our DFT code, r²SCAN single point with Bader charges (22 atoms, 216 k-points, spin-polarised): 1.9 h on 32 vCPUs (AMD EPYC).", "Together these used 64 vCPU-hours."]}}